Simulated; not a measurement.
{"formula": "Mg2TiO4", "space_group": "P4_122", "property": "point defect", "of": {"defect": "Nb on Ti's site"}, "method": {"name": "DD-RSH-CAM supercell at one k-point, with the atoms held where r²SCAN left them after a search in PBEsol, and corrected for its size", "program": "VASP 6.6.1, with our DFT code for the band gap and the permittivities, and pydefect 0.10.1 for the correction", "known_error": "Seventeen donors' levels were 0.19 eV from measured ones on average, but the six deeper than 0.1 eV were 0.4 off and the worst 1.7."}, "notes": ["Charges from +1 to −1 were calculated, in a supercell of 112 atoms whose images lie 11.9 Å apart. There, at one mean-value k-point, away from Γ, VASP relaxed eight defect structures with PBEsol, and then, with r²SCAN, the best at each charge that the defect held. A relaxation stops, often at its first step in the second functional, once it is predicted to gain under 4 meV more in the first or 8 meV in the second, and that gain is counted. One that runs out of steps may have up to 50 meV left. The size correction (after Kumagai and Oba) uses a static permittivity of 13.0 to 18.7 by axis.", "VASP then ran DD-RSH-CAM on three of the defect's structures and on the perfect cell, with the atoms held. Those are the states that were stable in r²SCAN or might become so, and the hybrid hasn't tested any other charge. The valence-band top is the perfect cell's highest level, moved by r²SCAN's step from its k-point to the true top, and the gap of 7.1 eV is DD-RSH-CAM's by our DFT code. DD-RSH-CAM's share of exact exchange falls from 100% at short range to 26% at long range, which is the inverse of the crystal's electronic permittivity, and is half way between at 0.3 Å. Where a band edge is made of d levels whose shell isn't full, DD-RSH-CAM's gap can be far too wide: by 1 to 3 eV in the monoxides from MnO to NiO (Liu et al., 2020, J. Phys.: Condens. Matter 32, 015502). In our tests it is 0.7 eV too wide in TiO₂, whose shell is empty, and in LiCoO₂, whose cobalt has no moment, it is 6.5 eV where HSE06 gives 4.2.", "Only the nearest neighbours are listed, so longer bonds may be left out.", "The remaining notes are on the crystal's structure and ground state.", "In a wide-gap oxide of Ti, V, Nb, Ta, Mo or W, the gap in r²SCAN is typically 0 to 15% below the measured edge of absorption, by our tests."], "caution": "Some of these results are doubtful; see the notes after them.", "values": {"host_band_gap_eV": 7.11, "stable_charges": [1, 0], "transition_levels": [{"charges": "+1/0", "above_valence_band_eV": 5.23, "below_conduction_band_eV": 1.88}]}, "structure": {"cell": {"a": 5.978, "c": 8.396}, "sites": [["Mg", "4a", 0, 0.2485, 0], ["Mg", "4c", 0.2521, 0.2521, 0.375], ["Ti", "4b", 0.5, 0.2365, 0], ["O", "8d", 0.0266, 0.2627, 0.7523], ["O", "8d", 0.2607, 0.4831, 0.9834]], "relaxed_in": "r²SCAN", "starting_structure": "a calculated one from the Materials Cloud three-dimensional crystals database, as copied in the data set Massive Atomic Diversity"}, "ground_state": {"method": "r²SCAN", "program": "our DFT code", "energy_above_hull_meV_per_atom": 5, "magnetic_order": "none"}, "notes_on_the_results": {"notes": ["As the Fermi level rises through the gap, the defect's charge goes from +1 to 0. (+1/0) lies 5.23 eV above the valence-band top and 1.88 eV below the conduction-band bottom. No negative state was found to be stable in the gap (though the crossing (0/−1) lies only 0.36 eV inside the conduction band).", "Counting from the valence-band top, the study from r²SCAN's energies, in HSE06's gap of 5.2 eV, has (+1/0) at 4.26 eV. That puts (+1/0) 0.98 eV below HSE06's conduction-band bottom.", "At a charge of +1, it has 6 O at 1.96 to 2.06 Å, where Ti had 6 O at 1.89 to 2.06 Å. At a charge of 0, with one unpaired electron and 76% of the atoms' spin on one Nb, it has 6 O at 1.97 to 2.09 Å, where Ti had 6 O at 1.89 to 2.06 Å.", "At a charge of −1, DD-RSH-CAM leaves a force of 1.9 eV/Å, net of any in the perfect cell, on an atom of a localised state that misses being stable by 0.36 eV, so that state might gain up to some tenths of an eV by relaxing.", "Where Nb has a partly filled d or f shell, its levels are less sure, since its structures and spins are r²SCAN's, and a hybrid too can misplace such a shell. At a charge of −1 the extra electrons spread widely from each of the search's usual starting structures that settled in PBEsol, whose conduction band lies too low. So four distorted starting structures were relaxed again at a k-point where that band lies 0.07 eV higher. None gave a settled structure with those electrons localised in the gap. A DX centre isn't ruled out."]}, "run_times": {"this_property": ["Our DFT code, r²SCAN DFPT permittivity and Born charges with their ground state (28 atoms, 36 k-points, further k-points of its own for the field's response): 17 s on 16 vCPUs (Intel Xeon).", "Our DFT code, RPA@r²SCAN dielectric matrix at one q-point with its ground state (28 atoms, 2 k-points, 1,252 empty bands, 150 eV screening cutoff): 34 s on 16 vCPUs (AMD EPYC).", "Our DFT code, DD-RSH-CAM single point (28 atoms, 32 k-points): 76 s on 16 vCPUs (AMD EPYC).", "Our DFT code, r²SCAN single point (28 atoms, 36 k-points): 13 s on 4 vCPUs (AMD EPYC).", "Our DFT code, HSE06 single point (28 atoms, 32 k-points): 52 s on 16 vCPUs (AMD EPYC).", "Our DFT code, r²SCAN single point with band energies (28 atoms, 64 k-points, bands at 4 k-points): 22 s on 4 vCPUs (AMD EPYC).", "Our DFT code, r²SCAN DFPT Γ-point phonons, permittivity and Born charges with their ground state (28 atoms, 36 k-points, further k-points of its own for the field's response): 76 s on 16 vCPUs (AMD EPYC).", "pydefect, finite-size charge corrections, 10 runs: 2 to 4 s each on 4 vCPUs, summing to 27 s.", "Its runs, timed or not, include those on the perfect crystal, and the semilocal search for the defect's structures."]}}